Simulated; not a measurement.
{"what": "The passage of one Ta atom through monolayer 1T-ZrS₂ with one S vacancy in the upper face.", "series": ["Metals through monolayer 1T-ZrS₂ with one S vacancy in the upper face (the metal changes)", "Ta through openings in monolayer 1T-ZrS₂ (the opening changes)", "Ta through sheets with one chalcogen vacancy in the upper face (the sheet changes)"], "method": "Plane-wave PAW DFT in our DFT code, with a smooth cutoff about 330 eV, Gaussian smearing of 0.01 eV, a dipole correction and a search for lower electronic states at each minimum and top. Structures, and every value that names no other method, are from r²SCAN+rVV10 on Γ alone, at its own lattice constant. The values of HSE06+rVV10, rev-vdW-DF2, RPBE are single points at those structures, and not their own minima or saddles. HSE06's rVV10 has our DFT code's own fitted damping. RPBE has no dispersion. Each value under energies includes the change that r²SCAN+rVV10 gave on a Γ-centred 3×3 k-mesh. The periodic cell is neutral, with one guest, and the sheet free-standing, with no substrate, metal film or field. Energies are static, with no zero-point or thermal terms, and with collinear spin and no spin–orbit coupling.", "search": "The learned potential PET-MAD-S 1.6 proposed the structures: it dropped the atom on up to ten spots of each face (or of one, where they're alike) and put it at 16 random places in the sheet, all within 2.7 Å of the defect's middle, and relaxed 14 ways through, of which 3 had their minima relaxed in DFT. The minima and tops given here were then relaxed in r²SCAN+rVV10, with every atom free and the cell fixed, the tops by a climbing elastic band. The atom was also dropped into the widest channel in r²SCAN+rVV10 itself. The path is the lowest over all those hops, which may be joined through copies by symmetry. Hops that looked far lower than the highest weren't climbed. No path was tried on which the atom stays behind in place of one of the sheet's, so a lower route may exist. The landings and the path were chosen on the coarser k-mesh. In choosing the deepest minimum, one more within 0.15 eV of the lowest was also compared on the finer one.", "lab_check": "The barriers are unchecked, as we found no measured one for a metal's passage through a known opening. Against related measurements, mostly on supported sheets or bulk crystals, r²SCAN+rVV10 missed two of our marks. Taking a top under the free atom's energy plus 0.3 eV as passable, it gave 4 of 5 reported outcomes (3 of them inferred with DFT's help), but not the only one that was blocked, Au at bilayer silica. For K on graphene it gave a binding 46% (0.46 eV) stronger, and a height just over 7% lower, than those on graphite, against marks of 25% and 7%. It met our marks on 6 bond lengths in graphene's holes (1.2% off on average; 4 are EXAFS fits of N-doped carbon powders) and on adatoms' sites and magnetism (5 of 6 right, but not Co's site).", "known_errors": "The search can miss a lower path or minimum. A second one, with other random starts and twice the effort, moved 5 of 58 random cases' barriers by over 0.1 eV: one down by 0.4 eV (53%), and four up by 8 to 14%. Another learned potential led DFT to a barrier over 0.1 eV lower in 2 of 27 (by 4 to 5%), and to such a deeper minimum in 1 of 28 (by 7% of its binding). Cells about twice as large moved 10 barriers by 0.05 eV on average (1.5% of their mean, but 45% of the smallest), and their binding energies by up to 7%, though the cases that depend most on the k-mesh weren't among them. In 4 cases VASP, on the same structures, differed by up to 0.02 eV in the barrier (at most 8%) and up to 0.13 eV in the binding energy (29% of that one).", "definitions": "A minimum counts if the guest has pulled none of the sheet's atoms from its place and lies within 3.5 Å of the defect's axis, or else only where no other was found. A landing is the lowest such one that an atom dropped from that side relaxed into, which can lie within the sheet, or at which the proposed paths stopped at over 1.9 Å from the middle on that side, if the way from there has the same top. A barrier is the path's top over that landing, so it leaves out the energy to get away again afterwards. The binding energy is the free atom's and the empty sheet's, less that of the deepest minimum that counts, which needn't lie on the path. A height is over the sheet's middle plane, as that lies about the atom. The solid metal is bcc Ta.", "doubts": ["Some of these results are doubtful; see the notes after them."], "empty_sheet": {"cell": "Zr16S31", "unstrained_lattice_constant_A": 3.678, "faces_are_alike": false, "widest_straight_channel_radius_to_the_nuclei_A": 2.06, "cell_moment_muB": {"r²SCAN+rVV10": 0.0, "HSE06+rVV10": 0.0, "rev-vdW-DF2": 0.0, "RPBE": 0.0}, "highest_filled_and_lowest_empty_level_from_the_upper_vacuum_eV": {"r²SCAN+rVV10": [-5.3, -5.15], "HSE06+rVV10": [-5.33, -5.0]}, "about": "This is the lowest form that was found from starts near the plain cut. One whose atoms have hopped to other sites could be lower.", "largest_move_as_the_opening_relaxed_A": 0.44}, "free_atom_moment_muB": {"r²SCAN+rVV10": 3.0, "HSE06+rVV10": 3.0, "rev-vdW-DF2": 3.0, "RPBE": 3.0}, "outcome": "A trap lies on the path, out of which the atom has to climb about 1.3 eV in r²SCAN+rVV10, more than the barrier from above.", "energies": {"barrier_from_above_eV": {"r²SCAN+rVV10": 1.45, "HSE06+rVV10": 1.54, "rev-vdW-DF2": 1.13, "RPBE": 1.08}, "barrier_from_below_eV": {"r²SCAN+rVV10": 2.31, "HSE06+rVV10": 2.42, "rev-vdW-DF2": 1.99, "RPBE": 1.93}, "binding_energy_eV": {"r²SCAN+rVV10": 6.3, "HSE06+rVV10": 6.34, "rev-vdW-DF2": 6.36, "RPBE": 5.57}, "top_over_the_free_atom_eV": {"r²SCAN+rVV10": -3.99, "HSE06+rVV10": -3.92, "rev-vdW-DF2": -4.37, "RPBE": -3.64}, "deepest_minimum_over_the_solid_metal_eV": {"r²SCAN+rVV10": 2.01}, "top_over_the_solid_metal_eV": {"r²SCAN+rVV10": 4.32}, "deepest_minimum_over_an_adatom_on_the_perfect_sheet_eV": {"r²SCAN+rVV10": -0.51, "HSE06+rVV10": -0.66, "rev-vdW-DF2": -0.28, "RPBE": -0.24}, "top_over_an_adatom_on_the_perfect_sheet_eV": {"r²SCAN+rVV10": 1.8, "HSE06+rVV10": 1.76, "rev-vdW-DF2": 1.72, "RPBE": 1.69}}, "agreement": {"barrier_from_above": "The 4 functionals span 0.46 eV (32% of r²SCAN+rVV10's value), and agree on the sign.", "binding_energy": "The 4 functionals span 0.79 eV (13% of r²SCAN+rVV10's value), and agree on the sign.", "top_over_the_free_atom": "The 4 functionals span 0.73 eV (18% of r²SCAN+rVV10's value), and agree on the sign."}, "landing_from_above": {"height_A": 2.13, "nearest_neighbours_A": {"S": [2.36, 2.36], "Zr": [2.9, 2.9, 3.19]}, "guest_hirshfeld_moment_muB": 0.58, "guest_bader_charge_e": 0.53, "largest_move_of_a_sheet_atom_A": 0.51, "cell_moment_muB": {"r²SCAN+rVV10": 1.0, "HSE06+rVV10": 1.0, "rev-vdW-DF2": 1.0, "RPBE": 1.0}, "highest_filled_and_lowest_empty_level_from_the_upper_vacuum_eV": {"r²SCAN+rVV10": [-5.41, -4.84], "HSE06+rVV10": [-5.54, -4.68]}}, "landing_from_below": {"height_A": -1.98, "nearest_neighbours_A": {"S": [2.34, 2.34, 2.34], "Zr": [2.94, 2.94, 2.95]}, "guest_hirshfeld_moment_muB": 0.1, "guest_bader_charge_e": 0.87, "largest_move_of_a_sheet_atom_A": 0.3, "cell_moment_muB": {"r²SCAN+rVV10": 1.0, "HSE06+rVV10": 1.0, "rev-vdW-DF2": 1.0, "RPBE": 1.0}, "about_the_moments": "On the finer k-mesh r²SCAN+rVV10 gives the cell 0.77 μB, so these moments, and the splitting of any levels, come partly from the coarser one.", "highest_filled_and_lowest_empty_level_from_the_upper_vacuum_eV": {"r²SCAN+rVV10": [-5.4, -5.22], "HSE06+rVV10": [-5.45, -5.09]}}, "top_of_the_path": {"height_A": 1.02, "nearest_neighbours_A": {"S": [2.39, 2.4, 2.62, 2.65], "Zr": [2.86, 3.03, 3.08]}, "guest_hirshfeld_moment_muB": 0.42, "guest_bader_charge_e": 1.23, "sheet_bonds_opened": ["S–Zr from 2.52 to 3.97 Å", "S–Zr from 2.54 to 3.70 Å", "S–Zr from 2.61 to 3.13 Å"], "largest_move_of_a_sheet_atom_A": 1.41, "cell_moment_muB": {"r²SCAN+rVV10": 1.0, "HSE06+rVV10": 1.0, "rev-vdW-DF2": 1.0, "RPBE": 1.0}, "highest_filled_and_lowest_empty_level_from_the_upper_vacuum_eV": {"r²SCAN+rVV10": [-5.14, -4.97], "HSE06+rVV10": [-5.21, -4.82]}, "energy_of_bending_the_sheet_alone_eV": 3.83}, "lower_minimum_with_an_atom_of_the_sheet_out_of_its_place": {"under_the_deepest_that_counts_eV": 0.06, "height_A": 2.27, "from_the_axis_A": 2.12, "nearest_neighbours_A": {"S": [2.33, 2.33, 2.33], "Zr": [2.93, 3.0, 3.0]}, "sheet_bonds_opened": ["S–Zr from 2.59 to 6.21 Å", "S–Zr from 2.57 to 4.71 Å"], "sheet_bonds_made": ["S–Zr from 6.06 to 2.67 Å", "S–Zr from 4.68 to 2.59 Å"]}, "path": {"about": "From above to below, in r²SCAN+rVV10, without the finer mesh. Energies count from the landing from above, and the images' include the smearing's entropy.", "steps": [{"minimum_eV": 0.0, "height_A": 2.13, "nearest_neighbours_A": {"S": [2.36, 2.36], "Zr": [2.9, 2.9, 3.19]}}, {"hop": "climbed", "top_eV": 0.29, "images_height_A": [2.13, 2.08, 1.97, 1.87, 1.85, 1.58, 1.32, 1.27], "images_eV": [0.0, 0.07, 0.22, 0.17, 0.05, 0.29, -0.08, -0.21], "images_cell_moment_muB": [1.0, 1.0, 1.0, 1.0, 1.0, 1.0, 1.0, 1.0], "its_dips_relaxed": [{"minimum_eV": 0.04, "height_A": 1.85, "nearest_neighbours_A": {"S": [2.29, 2.52, 2.55], "Zr": [2.77, 2.93, 3.41]}}]}, {"minimum_eV": -0.21, "height_A": 1.27, "nearest_neighbours_A": {"S": [2.41, 2.5, 2.6, 2.64], "Zr": [2.81, 2.95, 3.0]}}, {"hop": "climbed", "top_eV": 1.1, "images_height_A": [1.27, 1.27, 1.02, 0.76, 1.16, 1.25, 1.29, 1.39], "images_eV": [-0.21, 0.19, 1.1, 0.78, 0.65, 0.33, -0.08, -0.21], "images_cell_moment_muB": [1.0, 1.0, 1.0, 1.0, 1.0, 1.0, 1.0, 1.0]}, {"minimum_eV": -0.21, "height_A": 1.39, "nearest_neighbours_A": {"S": [2.32, 2.37, 2.38, 2.5], "Zr": [2.7, 3.4, 3.46]}}, {"hop": "climbed", "top_eV": 0.24, "images_height_A": [1.39, 1.28, 1.35, 1.33, 1.34, 1.32], "images_eV": [-0.21, -0.09, 0.24, 0.1, 0.04, 0.01], "images_cell_moment_muB": [1.0, 1.0, 3.0, 3.0, 3.0, 3.0]}, {"minimum_eV": 0.01, "height_A": 1.32, "nearest_neighbours_A": {"S": [2.29, 2.38, 2.38, 2.53], "Zr": [2.86, 2.93, 2.96]}}, {"hop": "climbed", "top_eV": 0.79, "images_height_A": [1.32, 1.39, 1.27, 0.95, 0.53, 0.31, 0.39, 0.42, -0.17], "images_eV": [0.01, 0.08, 0.7, 0.79, 0.65, 0.6, 0.34, 0.09, -0.02], "images_cell_moment_muB": [3.0, 3.0, 1.0, 1.0, 1.0, 1.0, 1.0, 1.0, 1.0]}, {"minimum_eV": -0.02, "height_A": -0.17, "nearest_neighbours_A": {"S": [2.32, 2.33, 2.33, 2.43], "Zr": [2.9, 2.99, 3.34, 3.49]}}, {"hop": "climbed", "top_eV": 0.33, "images_height_A": [-0.17, -0.45, -0.97, -1.08, -1.01, -1.44, -2.02], "images_eV": [-0.02, 0.07, 0.19, 0.16, 0.17, 0.33, -0.05], "images_cell_moment_muB": [1.0, 1.0, 1.0, 1.0, 1.0, 1.0, 1.0]}, {"minimum_eV": -0.05, "height_A": -2.02, "nearest_neighbours_A": {"S": [2.3, 2.44, 2.5, 2.57], "Zr": [2.94, 2.95, 3.32, 3.55]}}, {"hop": "climbed", "top_eV": 0.39, "images_height_A": [-2.02, -1.79, -1.9, -1.59, -1.49, -1.3, -1.28], "images_eV": [-0.05, 0.18, 0.32, 0.39, 0.27, -0.09, -0.21], "images_cell_moment_muB": [1.0, 1.0, 1.0, 1.0, 1.0, 1.0, 1.0]}, {"minimum_eV": -0.21, "height_A": -1.28, "nearest_neighbours_A": {"S": [2.41, 2.5, 2.6, 2.64], "Zr": [2.81, 2.95, 3.0]}}, {"hop": "climbed", "top_eV": 1.03, "images_height_A": [-1.28, -1.27, -1.25, -1.39, -1.77, -1.62, -1.75, -1.98], "images_eV": [-0.21, 0.12, 0.51, 1.03, 0.64, 0.43, -0.33, -0.97], "images_cell_moment_muB": [1.0, 1.0, 1.0, 1.0, 1.0, 1.0, 1.0, 1.0]}, {"minimum_eV": -0.97, "height_A": -1.98, "nearest_neighbours_A": {"S": [2.34, 2.34, 2.34], "Zr": [2.94, 2.94, 2.95]}}], "crosses_this_far_from_the_axis_A": 2.2, "higher_paths_tops_eV": [1.32, 1.44]}, "structures": {"about": "Cartesian positions in Å, from r²SCAN+rVV10, of the guest and of 24 of the sheet's atoms about its way.", "cell": [[14.714, 0.0, 0.0], [-7.357, 12.742, 0.0], [0.0, 0.0, 17.0]], "empty": ["Zr -2.12 1.22 -0.30", "S -1.79 -1.03 -1.42", "Zr -3.71 4.32 0.07", "S -1.84 3.08 1.37", "S -3.85 2.22 -1.59", "Zr 0.00 -2.44 -0.30", "S 1.75 -3.13 1.37", "S 0.00 -4.44 -1.59", "Zr 2.12 1.22 -0.30", "S 3.59 0.05 1.37", "S 1.79 -1.03 -1.42", "Zr 0.00 4.25 0.01", "S 1.84 3.08 1.37", "S 0.00 2.06 -1.42", "S -1.85 5.32 -1.41", "Zr 3.68 -2.12 0.01", "S 3.85 2.22 -1.59", "Zr -5.59 1.06 0.07", "S -3.59 0.05 1.37", "S -5.53 -1.05 -1.41", "Zr -1.88 -5.37 0.07", "Zr -3.68 -2.12 0.01", "S -1.75 -3.13 1.37", "S -3.68 -4.26 -1.41"], "landing_from_above": ["Ta -1.42 -0.82 1.82", "Zr -1.88 0.97 -0.41", "S -1.95 -1.13 -1.89", "Zr -3.69 4.21 0.09", "S -1.79 2.95 1.33", "S -3.83 2.19 -1.51", "Zr -0.10 -2.11 -0.41", "S 1.67 -3.02 1.33", "S -0.02 -4.41 -1.51", "Zr 2.02 1.17 -0.21", "S 3.56 0.03 1.43", "S 1.87 -1.01 -1.53", "Zr -0.02 4.24 0.01", "S 1.80 3.07 1.43", "S 0.06 2.12 -1.53", "S -1.87 5.30 -1.38", "Zr 3.66 -2.13 0.01", "S 3.80 2.20 -1.43", "Zr -5.47 1.04 0.03", "S -3.58 0.04 1.41", "S -5.59 -1.05 -1.45", "Zr -1.83 -5.26 0.03", "Zr -3.61 -2.08 -0.12", "S -1.76 -3.12 1.41", "S -3.70 -4.31 -1.45"], "landing_from_below": ["Ta 0.00 0.00 -2.11", "Zr -1.95 1.13 -0.22", "S -1.98 -1.14 -1.62", "Zr -3.68 4.28 0.05", "S -1.83 3.09 1.41", "S -3.73 2.16 -1.54", "Zr 0.00 -2.26 -0.22", "S 1.76 -3.13 1.41", "S 0.00 -4.31 -1.53", "Zr 1.96 1.13 -0.22", "S 3.59 0.04 1.41", "S 1.98 -1.14 -1.62", "Zr 0.00 4.25 0.04", "S 1.83 3.09 1.41", "S 0.00 2.28 -1.62", "S -1.86 5.34 -1.40", "Zr 3.68 -2.13 0.04", "S 3.74 2.16 -1.53", "Zr -5.54 1.05 0.05", "S -3.59 0.04 1.41", "S -5.55 -1.06 -1.40", "Zr -1.86 -5.32 0.05", "Zr -3.69 -2.13 0.04", "S -1.76 -3.13 1.41", "S -3.69 -4.27 -1.40"], "top_of_the_path": ["Ta -1.58 -0.27 0.62", "Zr -1.72 1.50 -1.62", "S -2.06 -0.94 -1.63", "Zr -3.70 4.10 -0.07", "S -1.57 2.34 0.72", "S -4.06 2.28 -1.83", "Zr 0.28 -2.72 0.62", "S 2.17 -3.42 1.96", "S 0.12 -4.33 -1.19", "Zr 2.01 1.37 -0.23", "S 3.57 0.15 1.47", "S 1.09 -0.87 -0.65", "Zr 0.13 4.30 -0.26", "S 1.76 3.21 1.38", "S 0.52 2.44 -2.09", "S -1.88 5.23 -1.50", "Zr 3.77 -2.16 0.35", "S 3.88 2.24 -1.48", "Zr -5.61 1.02 -0.06", "S -3.83 0.00 1.39", "S -5.70 -1.02 -1.58", "Zr -1.86 -5.33 0.11", "Zr -3.87 -2.10 -0.19", "S -2.00 -2.75 1.48", "S -3.65 -4.30 -1.43"]}, "notes_on_the_results": {"doubts": ["The finer k-mesh moved r²SCAN+rVV10's barrier from 1.10 to 1.45 eV, so it probably depends on the cell's size too."]}, "run_times": ["relaxation with r²SCAN+rVV10 in our DFT code (3 atoms): 7 s on 8 vCPUs (AMD EPYC).", "starting structures, relaxed by the learned potential PET-MAD-S 1.6 (47 atoms): 32 s on 4 vCPUs (AMD EPYC).", "r²SCAN+rVV10 relaxations in our DFT code, with searches for lower electronic states, 41 runs (47 to 48 atoms): 45 to 766 s each on 16 vCPUs (AMD EPYC, AMD EPYC 9755, Intel Xeon).", "a search for resting places and paths, by the learned potential PET-MAD-S 1.6 (48 atoms): 1,155 s on 8 vCPUs (Intel Xeon).", "r²SCAN+rVV10 climbing elastic band in our DFT code, with a search for lower electronic states at its top, 17 runs (48 atoms): 261 to 2,537 s each on 16 vCPUs (AMD EPYC, Intel Xeon).", "single points in our DFT code, with searches for lower electronic states, by r²SCAN+rVV10, rev-vdW-DF2, RPBE, 6 runs (1 to 48 atoms): 50 to 683 s each on 16 vCPUs (AMD EPYC, AMD EPYC 9755, Intel Xeon).", "HSE06+rVV10 single point in our DFT code, started from r²SCAN+rVV10's, with searches for lower electronic states, 3 runs (48 atoms): 20 to 35 s each on one H100.", "single points in our DFT code, with searches for lower electronic states, by r²SCAN+rVV10 (47 atoms): 193 s on 16 vCPUs (Intel Xeon).", "HSE06+rVV10 single point in our DFT code, started from r²SCAN+rVV10's, with searches for lower electronic states, 2 runs (1 to 47 atoms): 14 to 36 s each on one H200.", "r²SCAN+rVV10 relaxation of the solid metal in our DFT code (1 atoms): 18 s on 8 vCPUs (AMD EPYC)."]}